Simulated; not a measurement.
{"material": "amorphous As₄₁Se₅₉", "family": "infrared chalcogenide glasses", "design": {"base": "Se", "second": "As", "second_percent": 41, "third": null, "third_percent": 0, "fourth": null, "fourth_percent": 0}, "nominal_atomic_percent": {"As": 41.0, "Se": 59.0}, "method": "A learned potential (a NEP) cooled 6 melts of about 100 atoms (starting temperature 1200 K) at 0.7 K/ps, under 0.3 GPa, and another, PET-MAD, annealed them. r²SCAN+rVV10 then relaxed each glass's atoms and volume at 0 K. The melts were cooled under a load, which was chosen to bring six trial glasses near their measured densities. So fast a quench leaves more disorder than a real glass has, and the composition may really crystallise or unmix. VASP then calculated the cells in r²SCAN+rVV10 at one k-point, without spin. A cell counts as relaxed if no force is over 0.15 eV/Å. A learned potential proposes how the ions follow a strain or a field, and directions in which it slides are pinned. That can leave one cell's modulus a fifth too high. The moduli are Voigt's averages, an upper bound. Neighbours are counted within 0.4 Å of the sum of their covalent radii but not across four-membered rings, and their means are over the atoms. The mean bond length averages each kind of bond's median. The formation energy is from the elements' crystals and molecules, whose runs had their own cutoff and k-meshes, with no correction. The electrons' responses are plain r²SCAN's. The spectrum is of independent electrons on a finer mesh, with the empty bands raised by HSE06's shift. Tauc's line is fitted where α is 100,000 to 400,000 per cm. The index is at 1550 nm, from that spectrum alone. The index leaves out the defects' absorption, below the Tauc gap or under 0.25 eV in r²SCAN. A nearly gapless cell's index can be a fifth from the others'.", "check_against_measurements": {"summary": "Against measurements on chalcogenide films and glasses, this method's mean error, and its root-mean-square error in a change, were: density 3% low and 4% (32 cases, and 1 with no value); Young's modulus 14% low and 20% (32 cases); index 7% high and 11% (18 cases); dielectric constant κ 4% high and 24% (8 cases, and 2 with no value); Tauc gap 22% low and 29% (27 cases). Over amorphous materials of all sorts, they were 1% high and 2% for 50 bond lengths, and 1% high and 13% for 53 coordination numbers. Between like materials the Tauc gap did no better than predicting no change. There were too few cases to judge dielectric constant κ. No formation energy or thermal conductivity was compared.", "properties": {"density": {"bar": "met", "least_change_taken_as_resolved": "10%"}, "Young's modulus": {"bar": "missed, with an error in a change of 20%, against a bar of 13% and 44% for predicting no change", "least_change_taken_as_resolved": "22%"}, "refractive index": {"bar": "missed, with an error in a change of 11%, against a bar of 3.5% and 22% for predicting no change", "least_change_taken_as_resolved": "13%"}, "mean bond length": {"bar": "missed, with an error in a change of 2.7% among films, against a bar of 2% and 22% for predicting no change", "least_change_taken_as_resolved": "4%"}, "mean coordination number": {"bar": "missed, with an error in a change of 13% (15% among films), against a bar of 10% and 69% for predicting no change", "least_change_taken_as_resolved": "17%"}}, "failed": {"Tauc gap, between like materials": "an error in a change of 29%, against a bar of 9% and 24% for predicting no change"}}, "remarks": ["Tauc's line is fitted to the cells' mean r²SCAN spectrum of independent electrons, raised by that much, where α is 100,000 to 400,000 cm⁻¹."], "density_g_per_cm3": {"mean": 4.465, "standard_error": 0.023, "cells": 6}, "youngs_modulus_gpa": {"mean": 15.428, "standard_error": 1.09, "cells": 5}, "refractive_index": {"mean": 2.903, "standard_error": 0.029, "cells": 4}, "static_dielectric_constant": {"mean": 11.867, "standard_error": 0.68, "cells": 4}, "tauc_gap_ev": {"mean": 1.538, "standard_error": 0.043, "cells": 4}, "mean_coordination": {"mean": 2.417, "standard_error": 0.004, "cells": 6}, "mean_bond_length_angstrom": {"mean": 2.428, "standard_error": 0.001, "cells": 6}, "formation_energy_ev_per_atom": {"mean": -0.039, "standard_error": 0.003, "cells": 6}, "reuss_lower_bound_on_youngs_modulus_gpa": 13.939, "neighbours": {"As": {"As": {"number": 0.26, "median_distance_angstrom": 2.529}, "Se": {"number": 2.748, "median_distance_angstrom": 2.426}}, "Se": {"As": {"number": 1.91, "median_distance_angstrom": 2.426}, "Se": {"number": 0.096, "median_distance_angstrom": 2.356}}}, "spectrum": {"note": "Near and below the gap it includes the defect states that so fast a quench leaves.", "photon_energy_ev": [0.5, 1.0, 1.5, 2.0, 2.5, 3.0, 3.5, 4.0, 4.5], "epsilon_2": [0.0, 0.003, 0.258, 1.864, 5.268, 8.084, 9.751, 10.24, 10.309]}, "notes_on_the_results": {"remarks": ["Cell 1 gave no elastic constants. They came out unstable, which this method's noise can cause.", "HSE06's highest filled and lowest empty levels at Γ, which may be a defect's, lie 1.72, 1.64, 1.32, 1.76 eV apart in the cells. It puts the six levels on each side of the gap 0.49 eV further apart, on average, than r²SCAN does.", "The cells' own indices are 2.863, 2.950, 2.956, 2.843, and those cells' mean density is 4.471 g/cm³."]}, "run_times": ["melt and quench on a learned NEP in LAMMPS, and an anneal on PET-MAD-S 1.6, 6 runs (98 to 102 atoms): 763 to 797 s each on 4 vCPUs (Intel Xeon).", "r²SCAN+rVV10 relaxation in VASP, 6 runs (98 to 102 atoms): 481 to 1,914 s each on 16 vCPUs (AMD EPYC, Intel Xeon).", "r²SCAN response to a field in VASP, 4 runs (98 to 102 atoms): 1,562 to 3,164 s each on 16 vCPUs (AMD EPYC, Intel Xeon).", "r²SCAN+rVV10 force constants in VASP, 4 runs (98 to 102 atoms): 420 to 850 s each on 16 vCPUs (AMD EPYC, Intel Xeon).", "r²SCAN+rVV10 elastic constants in VASP, with no result: 609 s on 16 vCPUs (Intel Xeon).", "HSE06 levels in VASP, 4 runs (98 to 102 atoms): 153 to 207 s each on 16 vCPUs (AMD EPYC, Intel Xeon).", "r²SCAN optical spectrum in VASP, 4 runs (98 to 102 atoms): 365 to 640 s each on 16 vCPUs (AMD EPYC, Intel Xeon).", "r²SCAN+rVV10 elastic constants in VASP, 5 runs (98 to 102 atoms): 801 to 1,197 s each on 16 vCPUs (AMD EPYC, Intel Xeon)."]}